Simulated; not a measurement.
{"formula": "RhCu11", "space_group": "C2/m", "property": "relaxed structure and formation energy", "method": {"name": "r²SCAN", "program": "dft", "known_error": "On alloys and other crystals with few anions or none in our tests, it missed measured formation enthalpies by 0.05 eV per atom and volumes by 1.5% on average. Its competing phases and elements may have used any of our builds. Put on one zero, their energies agreed within 0.13 meV per atom in nine of ten, but about one magnetic run in fifty ended in another state."}, "notes": ["A learned potential took the relaxation's first steps, and DFT finished it. No distortion of lower symmetry was looked for, except any that an order of spins or orbitals brings, so the crystal may be unstable against one.", "The hull is built from a list of measured and predicted phases of these elements, in the same method. Most of those were relaxed by a learned potential and then loosely by DFT, which in a few left the potential's cell as it was.", "In our tests the cohesive energies of 22 transition metals missed by 0.4 eV per atom on average, and a compound carries its elements' errors in proportion.", "The states at the Fermi level are averaged over about 0.1 eV.", "A label such as Cu1 counts that element's sites, in the structure's order.", "The formation energy is relative to fcc Rh and fcc Cu.", "Our list of phases has no other structure of this formula, so none was compared."], "values": {"formation_energy_eV_per_atom": 0.004, "energy_above_hull_meV_per_atom": 4, "cohesive_energy_eV_per_atom": 4.02, "band_gap_eV": 0.0, "states_at_fermi_level_per_eV_per_atom": 0.38, "unenhanced_sommerfeld_coefficient_mJ_per_K2_per_mol_of_atoms": 0.89, "density_g_per_cm3": 9.5, "volume_Å3_per_atom": 11.68, "magnetic_order": "none", "dimensions_of_bonding": 3, "is_polar": false, "nearest_neighbours_Å": {"Cu–Cu": 2.5, "Rh–Cu": 2.55}, "neighbours": {"Rh": "12 Cu (4 at 2.55, 4 at 2.56 and 4 at 2.59 Å) [cuboctahedron]", "Cu1": "12 Cu (4 at 2.52, 4 at 2.53 and 4 at 2.54 Å) [cuboctahedron]", "Cu2": "11 Cu at 2.52 to 2.56 Å and 1 Rh at 2.59 Å [cuboctahedron]", "Cu3": "10 Cu at 2.50 to 2.63 Å and 2 Rh at 2.55 Å [cuboctahedron]", "Cu4": "11 Cu at 2.52 to 2.56 Å and 1 Rh at 2.59 Å [cuboctahedron]", "Cu5": "11 Cu at 2.50 to 2.59 Å and 1 Rh at 2.56 Å [cuboctahedron]"}, "lowest_mixture_of_other_formulas": [{"formula": "Cu", "share_of_atoms": 0.917}, {"formula": "Rh", "share_of_atoms": 0.083}], "energy_above_that_mixture_meV_per_atom": 4}, "structure": {"cell": {"a": 8.47, "b": 7.706, "c": 4.376, "beta": 101.11}, "sites": [["Rh", "2a", 0, 0, 0], ["Cu", "2d", 0, 0.5, 0.5], ["Cu", "4g", 0, 0.3361, 0], ["Cu", "4h", 0, 0.1706, 0.5], ["Cu", "4i", 0.2516, 0, 0.7455], ["Cu", "8j", 0.2472, 0.332, 0.7497]], "relaxed_in": "r²SCAN", "before_relaxation": {"source": "a guess, made by putting other elements into another crystal's structure, and relaxing or resizing it with learned potentials", "space_group": "C2/m", "cell": {"a": 8.459, "b": 7.65, "c": 4.411, "beta": 100.06}, "sites": [["Rh", "2a", 0, 0, 0], ["Cu", "2d", 0, 0.5, 0.5], ["Cu", "4g", 0, 0.3364, 0], ["Cu", "4h", 0, 0.17, 0.5], ["Cu", "4i", 0.2517, 0, 0.744], ["Cu", "8j", 0.247, 0.3316, 0.7495]]}}, "notes_on_the_results": {"notes": ["The relaxed crystal is itself among the listed phases, one built by analogy with a form of LiCu₁₁.", "No lower state came from starting with parallel or opposed spins."]}, "run_times": {"relaxation_and_ground_state": ["The learned potential PET-MAD, first guess at the structure, which DFT may not use (12 atoms): 13 s on 4 vCPUs (Intel Xeon).", "r²SCAN single point, 3 runs (12 atoms): from 29 s (252 k-points, light settings) to 37 s (256 k-points, light settings) on 4 vCPUs (Intel Xeon), summing to 98 s.", "r²SCAN single point, 8 runs: from 18 s (12 atoms, 252 k-points, spin-polarised, light settings) to 81 s (24 atoms, 128 k-points, spin-polarised, light settings) on 16 vCPUs (Intel Xeon), summing to 5.3 min.", "r²SCAN relaxation, 2 runs (12 atoms): 19 s (300 k-points, 5 steps) and 42 s (726 k-points, 6 steps) on 16 vCPUs (Intel Xeon).", "r²SCAN single point with band energies (12 atoms, 324 k-points, bands at 436 k-points): 41 s on 16 vCPUs (Intel Xeon).", "Together these used 2.0 vCPU-hours."]}}